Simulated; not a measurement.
{"formula": "CrHCl4", "space_group": "C2/c", "property": "refractive index and optical absorption", "method": {"name": "r²SCAN+U+rVV10 by independent particles, moved to HSE06's gap, without excitons, local fields, phonons or spin–orbit coupling", "program": "dft", "known_error": "We have no test on magnets, and in our tests on 54 other crystals with direct gaps over 1.2 eV, it missed the refractive index measured below the gap by 3% on average."}, "notes": ["In a magnet one shift for all transitions is crude, and those within an ion's own shell, which colour many such crystals, are missing. Local fields would lower the index and the absorption most for light polarised perpendicular to its layers. In our tests on four layered semiconductors, that index less the one within the layers was 0.2 to 0.6 too high, so a large birefringence may be half the real one, and a small one many times too small or of the wrong sign.", "The onsets share the error of HSE06's gap. In our tests on 44 magnetic insulators of 3d metals, HSE06 missed the measured gap, mostly an edge of absorption, by 0.7 eV on average, and was usually too wide.", "The remaining notes are on the crystal's structure and ground state.", "In our tests on five chlorides and bromides, the gap in r²SCAN with a U was up to 1.5 eV too narrow.", "r²SCAN+U+rVV10 can choose the wrong magnetic order, or give one to a crystal that really has none."], "caution": "The crystal's structure or ground state is in some doubt; see the notes after the results.", "values": {"refractive_index_at_long_wavelengths": 1.83, "electronic_permittivity": 3.35, "refractive_index_at_589_nm": 1.88, "refractive_index_at_589_nm_by_polarisation": {"along b": 1.82, "at 33° from c": 1.86, "at 37° from a": 1.96}, "birefringence_at_long_wavelengths": 0.135, "birefringence_at_589_nm": 0.141, "abbe_number": 23, "onset_of_direct_absorption_at_1_per_μm_eV": 4.12, "onset_above_band_gap_eV": 0.02, "onset_of_direct_absorption_at_10_per_μm_eV": 4.61, "direct_absorption_at_589_nm_per_μm": 0, "efficiency_of_an_ideal_solar_cell_0.5_μm_thick_by_direct_absorption_percent": 0.0}, "structure": {"cell": {"a": 5.575, "b": 16.614, "c": 6.023, "beta": 94.2}, "sites": [["Cr", "4e", 0, 0.0514, 0.25], ["H", "4e", 0, 0.6461, 0.25], ["Cl", "8f", 0.2322, 0.0492, 0.5901], ["Cl", "8f", 0.2502, 0.1525, 0.1174]], "relaxed_in": "r²SCAN+U+rVV10 (U = 1 eV on Cr)", "starting_structure": "a calculated one from the Alexandria database"}, "ground_state": {"method": "r²SCAN+U+rVV10", "program": "dft", "energy_above_hull_meV_per_atom": 60, "magnetic_order": "antiferromagnetic", "kind_of_order_is_decided_in_this_method": false}, "notes_on_the_results": {"notes": ["Every transition is moved up by 1.23 eV, which makes the least direct gap 4.12 eV, as in HSE06. That is also its band gap, to within 0.02 eV.", "The transition across r²SCAN+U+rVV10's least direct gap is weak: its Kane energy 2|p|²/m is 0.07 eV, as a mean over polarisations. Several states lie at each end, and the Kane energy is summed over those at one end. The first transition at that point whose mean Kane energy is 1 eV or more lies 1.47 eV higher.", "The polarisations' onsets lie close together: their spread, from where one reaches 1 per μm to where all do, is 0.07 eV.", "Up to 11 eV, the mean ε₂, smoothed by 0.1 eV, has 5 peaks, of which the lowest in energy and the most prominent are 0.71 at 4.3 eV, 2.6 at 4.8 eV, 4.4 at 5.7 eV and 3.3 at 9.3 eV.", "The remaining notes are on the crystal's structure and ground state.", "The magnetic order is undecided, since the lowest states are too close to rank with confidence.", "The gap depends on the order: in r²SCAN+U+rVV10 and on the same k-points, another state, with a net moment of 3.0 μB per formula unit, has a gap that is 0.21 eV narrower."]}, "run_times": {"this_property": ["HSE06 single point with band energies (24 atoms, 18 k-points, bands at 9 k-points, spin-polarised): 73 s on 32 vCPUs (Intel Xeon).", "r²SCAN+U+rVV10 single point with independent-particle optics (24 atoms, 72 k-points, 209 bands, k·p interpolation between the k-points, spin-polarised): 99 s on 16 vCPUs (Intel Xeon).", "r²SCAN+U+rVV10 single point with independent-particle optics (24 atoms, 72 k-points, 1 k-point for the optics, 67 empty bands, spin-polarised): 86 s on 16 vCPUs (Intel Xeon).", "Together these used 88 vCPU-minutes."]}}